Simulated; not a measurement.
{"formula": "MgRh4Zn8", "space_group": "I4/mmm", "property": "relaxed structure and formation energy", "method": {"name": "r²SCAN", "program": "dft", "known_error": "On alloys and other crystals with few anions or none in our tests, it missed measured formation enthalpies by 0.05 eV per atom and volumes by 1.5% on average. Its competing phases and elements may have used any of our builds. Put on one zero, their energies agreed within 0.13 meV per atom in nine of ten, but about one magnetic run in fifty ended in another state."}, "notes": ["A learned potential took the relaxation's first steps, and DFT finished it. No distortion of lower symmetry was looked for, except any that an order of spins or orbitals brings, so the crystal may be unstable against one.", "The hull is built from a list of measured and predicted phases of these elements, in the same method. Most of those were relaxed by a learned potential and then loosely by DFT, which in a few left the potential's cell as it was.", "In our tests the cohesive energies of 22 transition metals missed by 0.4 eV per atom on average, and a compound carries its elements' errors in proportion.", "The states at the Fermi level are averaged over about 0.1 eV.", "A label such as Zn1 counts that element's sites, in the structure's order.", "The formation energy is relative to hcp Mg, fcc Rh and hcp Zn.", "Our list of phases has no other structure of this formula, so none was compared."], "values": {"formation_energy_eV_per_atom": -0.359, "energy_above_hull_meV_per_atom": 67, "cohesive_energy_eV_per_atom": 3.07, "band_gap_eV": 0.0, "states_at_fermi_level_per_eV_per_atom": 0.29, "unenhanced_sommerfeld_coefficient_mJ_per_K2_per_mol_of_atoms": 0.68, "density_g_per_cm3": 8.06, "volume_Å3_per_atom": 15.2, "magnetic_order": "none", "dimensions_of_bonding": 3, "is_polar": false, "nearest_neighbours_Å": {"Rh–Zn": 2.53, "Mg–Zn": 2.66}, "neighbours": {"Mg": "12 Zn (4 at 2.66 and 8 at 3.42 Å) and 8 Rh at 3.28 Å", "Rh": "8 Zn (4 at 2.53 and 4 at 2.59 Å) and 2 Rh at 2.81 Å", "Zn1": "4 Rh at 2.59 Å, 1 Mg at 2.66 Å and 5 Zn (2 at 2.72, 2 at 2.90 and 1 at 3.06 Å)", "Zn2": "4 Rh at 2.53 Å, 6 Zn (2 at 2.72, 2 at 2.75 and 2 at 2.90 Å) and 2 Mg at 3.42 Å"}, "lowest_mixture_of_other_formulas": [{"formula": "RhZn2", "space_group": "Cmcm", "share_of_atoms": 0.692, "formation_energy_eV_per_atom": -0.428, "structure_is_from": "Alexandria"}, {"formula": "Mg2RhZn3", "space_group": "R-3m", "share_of_atoms": 0.185, "formation_energy_eV_per_atom": -0.399, "structure_is_from": "Alexandria"}, {"formula": "MgRh3Zn4", "space_group": "P4/mmm", "share_of_atoms": 0.123, "formation_energy_eV_per_atom": -0.454, "structure_is_from": "Alexandria"}], "energy_above_that_mixture_meV_per_atom": 67}, "structure": {"cell": {"a": 8.378, "c": 5.629}, "sites": [["Mg", "2a", 0, 0, 0], ["Rh", "8f", 0.25, 0.25, 0.25], ["Zn", "8i", 0.3173, 0, 0], ["Zn", "8j", 0.2679, 0.5, 0]], "relaxed_in": "r²SCAN", "before_relaxation": {"source": "a guess, made by putting other elements into a known structure and scaling its cell", "space_group": "I4/mmm", "cell": {"a": 8.5, "c": 5.593}, "sites": [["Mg", "2a", 0, 0, 0], ["Rh", "8f", 0.25, 0.25, 0.25], ["Zn", "8i", 0.3323, 0, 0], ["Zn", "8j", 0.2715, 0.5, 0]]}}, "notes_on_the_results": {"notes": ["No lower state came from starting with parallel spins."]}, "run_times": {"relaxation_and_ground_state": ["The learned potential PET-MAD, first guess at the structure, which DFT may not use (13 atoms): 14 s on 4 vCPUs (AMD EPYC).", "r²SCAN single point, 5 runs (13 atoms): from 12 s (180 k-points, light settings) to 20 s (180 k-points, spin-polarised, light settings) on 4 vCPUs (AMD EPYC), summing to 83 s.", "r²SCAN relaxation, 2 runs (13 atoms, 5 steps): 8 s (256 k-points) and 13 s (500 k-points) on 16 vCPUs (AMD EPYC).", "r²SCAN single point with band energies (13 atoms, 256 k-points, bands at 139 k-points): 16 s on 16 vCPUs (AMD EPYC).", "Together these used 16 vCPU-minutes."]}}